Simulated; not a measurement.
{"series": "H in the O vacancy → the vacancy + H on a nearby anion, in a cell of charge +1, at the vacancy that O201 leaves in a stack of amorphous HfO₂ on amorphous Al₂O₃, and in stacks made from the same glass, by the share of Zr among Hf and Zr", "what_changes": "the share of Zr among Hf and Zr, and with it the glass's own bonds and built-in field, as it rearranged when its cations were replaced. So a change between members is partly an accident of this small cell, and needn't have the sign of the mean over a film", "about": "These values are gathered from the members' own records, and the series may have further members that aren't given here. A pair of members is compared in the methods that have both. The methods disagree on it if two put it in opposite orders, each by more than any stated margin, and it's otherwise too close to tell if one is within that margin. Signs are counted likewise. A percentage is null where the mean size is within the margin. Agreement between methods doesn't show that they're right.", "quantities": [{"quantity": "the barrier from the start, in eV", "methods_and_checks": ["Plane-wave PAW DFT, with waves that fade out about a cutoff of 510 eV and end at 561, the one k-point (¼, ¼, ¼) and 0.01 eV of Gaussian smearing. A learned potential proposed each route, and r²SCAN and HSE06 each relaxed its ends and its elastic band, unless a member's note says otherwise. The other hybrids are single points on HSE06's path, and the other functionals on r²SCAN's. Each member has its own lowest route, so the partner atoms can differ, as well as what the series changes. A route has a start and an end. Each is this route's own local minimum, with the reactants or the products side by side, and their lowest form can lie well under it. Against 10 measured activation energies of H₂'s reaction with dangling bonds and of the H's loss, with zero-point terms, HSE06 was 0.35 eV off on average (16% of their size). That missed our marks, but beat predicting no change between like cases. The others' mean misses were: HISS 0.36 eV (17%), r²SCAN 0.39 eV (18%). At the Si and Ge of a channel, its barriers counted from H₂ in the gas were on average 0.33 eV too low (21%), and its energies to free an H atom 0.48 eV too high (18%). Some of the measured barriers count from H₂ dissolved in the oxide, which could move that first error by 0.1 eV (6%) either way. Those are all in Si, SiGe, SiC or SiO₂, and no other material's, passivant's or step's energy was checked."], "members": [{"member": "0%: a vacancy of O, with amorphous HfO₂", "note": "In r²SCAN another route's end, with the products placed otherwise, lies 1.03 eV under this one's, so the barrier from there is that much higher.", "HSE06": 3.03, "HISS": 3.35, "r²SCAN": 3.07}, {"member": "100%: a vacancy of O, with amorphous ZrO₂", "note": "In r²SCAN another route's end, with the products placed otherwise, lies 0.47 eV under this one's, so the barrier from there is that much higher. The two paths differ in whether Zr2–O50, Zr27–O44, Zr38–O46 and Zr15–H251 change, so some of the functionals' spread may come from that.", "HSE06": 3.05, "HISS": 3.31, "r²SCAN": 3.13}], "agreement": {"margin": 0.05, "all methods": {"on_each_member's_sign": {"agree": 2, "disagree": 0}, "on_each_pair's_order": {"agree": 0, "disagree": 0, "too_close_to_tell": 1}}, "HISS against HSE06": {"on_each_member's_sign": {"agree": 2, "disagree": 0}, "on_each_pair's_order": {"agree": 0, "disagree": 0, "too_close_to_tell": 1}, "mean_difference": 0.29, "mean_absolute_difference_as_percent_of_the_mean_size": 9.5, "mean_absolute_difference_in_changes_between_members_as_percent_of_their_mean_size": null}, "r²SCAN against HSE06": {"on_each_member's_sign": {"agree": 2, "disagree": 0}, "on_each_pair's_order": {"agree": 0, "disagree": 0, "too_close_to_tell": 1}, "mean_difference": 0.06, "mean_absolute_difference_as_percent_of_the_mean_size": 2.0, "mean_absolute_difference_in_changes_between_members_as_percent_of_their_mean_size": null}}}, {"quantity": "the reverse barrier, in eV", "methods_and_checks": ["Plane-wave PAW DFT, with waves that fade out about a cutoff of 510 eV and end at 561, the one k-point (¼, ¼, ¼) and 0.01 eV of Gaussian smearing. A learned potential proposed each route, and r²SCAN and HSE06 each relaxed its ends and its elastic band, unless a member's note says otherwise. The other hybrids are single points on HSE06's path, and the other functionals on r²SCAN's. Each member has its own lowest route, so the partner atoms can differ, as well as what the series changes. A route has a start and an end. Each is this route's own local minimum, with the reactants or the products side by side, and their lowest form can lie well under it. Against 10 measured activation energies of H₂'s reaction with dangling bonds and of the H's loss, with zero-point terms, HSE06 was 0.35 eV off on average (16% of their size). That missed our marks, but beat predicting no change between like cases. The others' mean misses were: HISS 0.36 eV (17%), r²SCAN 0.39 eV (18%). At the Si and Ge of a channel, its barriers counted from H₂ in the gas were on average 0.33 eV too low (21%), and its energies to free an H atom 0.48 eV too high (18%). Some of the measured barriers count from H₂ dissolved in the oxide, which could move that first error by 0.1 eV (6%) either way. Those are all in Si, SiGe, SiC or SiO₂, and no other material's, passivant's or step's energy was checked."], "members": [{"member": "0%: a vacancy of O, with amorphous HfO₂", "note": "In r²SCAN another route's end, with the products placed otherwise, lies 1.03 eV under this one's, so the barrier from there is that much higher.", "HSE06": 0.16, "HISS": 0.21, "r²SCAN": 0.06}, {"member": "100%: a vacancy of O, with amorphous ZrO₂", "note": "In r²SCAN another route's end, with the products placed otherwise, lies 0.47 eV under this one's, so the barrier from there is that much higher. The two paths differ in whether Zr2–O50, Zr27–O44, Zr38–O46 and Zr15–H251 change, so some of the functionals' spread may come from that.", "HSE06": 0.63, "HISS": 0.71, "r²SCAN": 0.43}], "agreement": {"margin": 0.05, "all methods": {"on_each_member's_sign": {"agree": 2, "disagree": 0}, "on_each_pair's_order": {"agree": 1, "disagree": 0}}, "HISS against HSE06": {"on_each_member's_sign": {"agree": 2, "disagree": 0}, "on_each_pair's_order": {"agree": 1, "disagree": 0}, "mean_difference": 0.065, "mean_absolute_difference_as_percent_of_the_mean_size": 16.5, "mean_absolute_difference_in_changes_between_members_as_percent_of_their_mean_size": 6.4}, "r²SCAN against HSE06": {"on_each_member's_sign": {"agree": 2, "disagree": 0}, "on_each_pair's_order": {"agree": 1, "disagree": 0}, "mean_difference": -0.15, "mean_absolute_difference_as_percent_of_the_mean_size": 38.0, "mean_absolute_difference_in_changes_between_members_as_percent_of_their_mean_size": 21.3}}}, {"quantity": "the reaction energy, in eV", "methods_and_checks": ["Plane-wave PAW DFT, with waves that fade out about a cutoff of 510 eV and end at 561, the one k-point (¼, ¼, ¼) and 0.01 eV of Gaussian smearing. A learned potential proposed each route, and r²SCAN and HSE06 each relaxed its ends and its elastic band, unless a member's note says otherwise. The other hybrids are single points on HSE06's path, and the other functionals on r²SCAN's. Each member has its own lowest route, so the partner atoms can differ, as well as what the series changes. A route has a start and an end. Each is this route's own local minimum, with the reactants or the products side by side, and their lowest form can lie well under it. Against 10 measured activation energies of H₂'s reaction with dangling bonds and of the H's loss, with zero-point terms, HSE06 was 0.35 eV off on average (16% of their size). That missed our marks, but beat predicting no change between like cases. The others' mean misses were: HISS 0.36 eV (17%), r²SCAN 0.39 eV (18%). At the Si and Ge of a channel, its barriers counted from H₂ in the gas were on average 0.33 eV too low (21%), and its energies to free an H atom 0.48 eV too high (18%). Some of the measured barriers count from H₂ dissolved in the oxide, which could move that first error by 0.1 eV (6%) either way. Those are all in Si, SiGe, SiC or SiO₂, and no other material's, passivant's or step's energy was checked."], "members": [{"member": "0%: a vacancy of O, with amorphous HfO₂", "note": "In r²SCAN another route's end, with the products placed otherwise, lies 1.03 eV under this one's, so the barrier from there is that much higher.", "HSE06": 2.88, "HISS": 3.14, "r²SCAN": 3.01}, {"member": "100%: a vacancy of O, with amorphous ZrO₂", "note": "In r²SCAN another route's end, with the products placed otherwise, lies 0.47 eV under this one's, so the barrier from there is that much higher. The two paths differ in whether Zr2–O50, Zr27–O44, Zr38–O46 and Zr15–H251 change, so some of the functionals' spread may come from that.", "HSE06": 2.42, "HISS": 2.6, "r²SCAN": 2.69}], "agreement": {"margin": 0.05, "all methods": {"on_each_member's_sign": {"agree": 2, "disagree": 0}, "on_each_pair's_order": {"agree": 1, "disagree": 0}}, "HISS against HSE06": {"on_each_member's_sign": {"agree": 2, "disagree": 0}, "on_each_pair's_order": {"agree": 1, "disagree": 0}, "mean_difference": 0.22, "mean_absolute_difference_as_percent_of_the_mean_size": 8.3, "mean_absolute_difference_in_changes_between_members_as_percent_of_their_mean_size": 17.4}, "r²SCAN against HSE06": {"on_each_member's_sign": {"agree": 2, "disagree": 0}, "on_each_pair's_order": {"agree": 1, "disagree": 0}, "mean_difference": 0.2, "mean_absolute_difference_as_percent_of_the_mean_size": 7.5, "mean_absolute_difference_in_changes_between_members_as_percent_of_their_mean_size": 30.4}}}]}